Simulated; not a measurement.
{"formula": "TiNb6Rh2", "space_group": "C2/m", "property": "optical response and colour of a metal", "method": {"name": "r²SCAN", "program": "dft", "known_error": "In our tests on 21 metals, its reflectance near 633 nm missed the measured one by 4 percentage points in the median, but by 19 to 28 in copper, TiN and AuAl₂, and in an earlier test by 38 in VN."}, "notes": ["The spectrum is that of independent particles, without local fields or spin–orbit coupling. The free electrons' damping isn't calculated, but taken as 0.1 eV. The transitions between bands are smeared by 0.1 eV, and their lifetimes, which would smooth peaks and dips, are left out.", "A reflectance is a flat surface's at normal incidence, and the colour is that of its mirror reflection in daylight. They and ε are means over polarisations. The film is free-standing and has that mean ε, and the sunlight is AM1.5G. The sphere is far smaller than the wavelength, and a value for a range is a mean over photon energy.", "The lowest plasmon is taken as the first energy at which ε₁ rises through zero with an ε₂ under 2, or under 5 if that zero is sharp. The strongest peak of energy loss can lie far higher. Over 8 eV ε₁ often grazes zero, so the plasmon can be many eV wide, and another zero could have counted. Its energy hasn't been tested against measurement."], "values": {"unscreened_plasma_energy_of_free_electrons_eV": 4.14, "least_unscreened_plasma_energy_over_polarisations_eV": 3.87, "polarisation_of_plasmon_and_onset": "in the direction in which the crystal conducts best", "lowest_plasmon_eV": 12.64, "interband_onset_eV": null, "reflectance_percent": {"450 nm": 58, "550 nm": 66, "633 nm": 69, "650 nm": 70}, "permittivity_at_633_nm": {"ε1": -14, "ε2": 32}, "interband_ε2": {"0.5 eV": 140, "0.75 eV": 100, "1 eV": 68, "1.25 eV": 56, "1.5 eV": 47, "2 eV": 31, "3 eV": 18, "5 eV": 15}, "plasmonic_quality_−ε1/ε2_at_633_nm": 0.43, "colour_CIELAB": {"L*": 85, "a*": 0, "b*": 7, "C*": 7}, "sunlight_absorbed_by_an_opaque_piece_percent": 31, "daylight_through_a_10_nm_film_percent": 15, "width_of_hyperbolic_range_eV": 0.0, "absorption_of_a_small_sphere_in_water_um2_per_um3": {"400 to 700 nm": 11, "700 to 1350 nm": 2.8}, "mean_interband_ε2_from_800_to_2500_nm": 78}, "structure": {"cell": {"a": 10.207, "b": 3.288, "c": 9.6, "beta": 109.99}, "sites": [["Ti", "2a", 0, 0, 0], ["Nb", "4i", 0.0048, 0, 0.6713], ["Nb", "4i", 0.3272, 0, 0.1107], ["Nb", "4i", 0.3312, 0, 0.4443], ["Rh", "4i", 0.3413, 0, 0.7862]], "relaxed_in": "r²SCAN", "starting_structure": "a calculated one from the Alexandria database"}, "ground_state": {"method": "r²SCAN", "program": "dft", "energy_above_hull_meV_per_atom": 43, "magnetic_order": "none"}, "notes_on_the_results": {"notes": ["The free electrons' plasma energy is 4.14 eV (4.4 along b, 4.1 at 46° from a and 3.9 at 26° from c). The plasmon is given for light polarised in the direction in which the crystal conducts best. With the transitions between bands, the lowest plasmon lies at 12.64 eV, where that polarisation's ε₁ rises through zero and ε₂, with the free electrons' part, is 1.8.", "For light polarised in the direction in which the crystal conducts best, the ε₂ of the transitions between bands is already over 1 at 0.3 eV, the lowest energy that is looked at, so no onset is given. A clear window, in which it stays under 1 just above the plasmon, is looked for only where the plasmon lies under 5 eV.", "At 633 nm, depending on the polarisation, the reflectance runs from 67 to 74%, a contrast of 7 points.", "The absorption of a small sphere of it in water has no strong, clear peak between 0.5 and 5 eV, but rises to 34 μm² per μm³ by 5 eV. The sphere's plasmon needs ε₁ near −3.5 and a small ε₂."]}, "run_times": {"this_property": ["r²SCAN single point with independent-particle optics (9 atoms, 432 k-points, 155 bands, k·p interpolation between the k-points): 3.7 min on 4 vCPUs (AMD EPYC)."]}}